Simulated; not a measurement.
{"formula": "NiRh2Cu", "space_group": "P4mm", "property": "orbital make-up of the electronic states", "method": {"name": "r²SCAN, with Löwdin's projections of the states", "program": "our DFT code", "known_error": "In our tests on 61 crystals, our DFT code and VASP agreed within 0.05 eV on a centre and 1 point on a share nine times in ten, but another choice of orbitals often changes a share by 10 to 60% of itself, and typically moves a centre by 0.1 eV, or by 0.3 for an early metal's d and 0.7 for a metal's p."}, "notes": ["Our DFT code projects the states on free atoms' orbitals, made orthogonal by Löwdin's method, and our own script averages over energy, so counts and shares are approximate.", "A shell's centre is the mean energy of the middle 80% of its filled states, over all its element's atoms, and its marks are the means around their 10% and 90% points. Its count includes its share of the bonds, so a formally empty shell has one too.", "Energies are from the Fermi level, and states are counted down to −12 eV. A shell may have gaps between its marks, so its centre is a mean and needn't be a level. Weight in a distant band can pull a mark far out, and the centre too.", "Densities of states are of both spins, and are converged to about 5%, except beside narrow peaks and in dips. Those at the Fermi level are averaged over about 0.1 eV, so beside a steep edge they take in its tail.", "The rest of the states lies in shells that aren't named, such as most elements' outer s, or in no orbital, as between the atoms. Most metals' empty p shells aren't projected on, so their neighbours' counts and shares take in part of that weight.", "The remaining notes are on the crystal's structure and ground state.", "r²SCAN can give a metal moments that are too large, or that the real one lacks, and can choose the wrong order."], "values": {"filled_shells": {"Ni 3d": {"electrons_per_atom": 8.8, "centre_eV": -1.97, "lower_mark_eV": -4.0, "upper_mark_eV": -0.6}, "Rh 4d": {"electrons_per_atom": 8.2, "centre_eV": -3.05, "lower_mark_eV": -5.4, "upper_mark_eV": -0.6}, "Cu 3d": {"electrons_per_atom": 9.7, "centre_eV": -2.78, "lower_mark_eV": -4.2, "upper_mark_eV": -1.2}}, "states_at_the_fermi_level_per_eV_per_atom": 1.05, "mean_states_per_eV_per_atom_in_ranges_from_the_fermi_level": {"−1.5 to 0 eV": 1.6, "−0.3 to 0 eV": 1.13, "0 to 0.3 eV": 1.16, "0 to 1.5 eV": 0.7}, "shares_at_the_fermi_level_percent": {"Rh 4d": 65, "Ni 3d": 22, "Cu 3d": 7, "the rest": 6}, "states_at_the_fermi_level_per_eV_per_atom_of_its_element": {"Ni 3d": 0.93, "Rh 4d": 1.37, "Cu 3d": 0.28}}, "structure": {"cell": {"a": 2.661, "c": 7.053}, "sites": [["Ni", "1a", 0, 0, 0], ["Rh", "1a", 0, 0, 0.4876], ["Rh", "1b", 0.5, 0.5, 0.753], ["Cu", "1b", 0.5, 0.5, 0.2294]], "relaxed_in": "r²SCAN", "starting_structure": "a calculated one from the Alexandria database"}, "ground_state": {"method": "r²SCAN", "program": "our DFT code", "energy_above_hull_meV_per_atom": 60, "magnetic_order": "ferromagnetic"}, "notes_on_the_results": {"notes": ["Within 1.5 eV of the Fermi level the density of states, per eV and atom and averaged over about 0.1 eV, is highest (2.17) at −1.35 eV. Within 1.5 eV of the Fermi level it is lowest (0.27) at the upper end of that range."]}, "run_times": {"this_property": ["Our DFT code, r²SCAN single point with density of states (4 atoms, 845 k-points, 6,250-point k-mesh for the density of states, spin-polarised): 2.0 min on 4 vCPUs (Intel Xeon).", "Our DFT code, r²SCAN single point with density of states (4 atoms, 3,200 k-points, 6,250-point k-mesh for the density of states, spin-polarised): 56 s on 16 vCPUs (Intel Xeon).", "Together these used 23 vCPU-minutes."]}}